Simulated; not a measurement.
{"formula": "CrVMoO7", "space_group": "P-1", "property": "orbital make-up of the electronic states", "method": {"name": "r²SCAN+U (U = 1 eV on Cr, 1 eV on V and 2.7 eV on Mo), with Löwdin's projections of the states", "program": "our DFT code", "known_error": "In our tests on eleven compounds of Cr to Ni, VASP's U, which acts on other orbitals than our DFT code's, gave the d states 1 to 9 points more of the valence edge, in one made the lowest empty state another band's, and moved the d states' centre up by up to 0.4 eV and the anion's p down by up to 0.6 in the five where those were compared, while another choice of orbitals often changes a share by 10 to 60% of itself."}, "notes": ["Our DFT code projects the states on free atoms' orbitals, made orthogonal by Löwdin's method, and our own script averages over energy, so counts and shares are approximate.", "A shell's centre is the mean energy of the middle 80% of its filled states, over all its element's atoms, and its marks are the means around their 10% and 90% points. Its count includes its share of the bonds, so a formally empty shell has one too.", "What a shell has below the lowest energy that is counted, as in the 2s bands of N, O and F, is left out, so its count can be short.", "Energies are from the valence-band top, and states are counted down to −12 eV. A shell may have gaps between its marks, so its centre is a mean and needn't be a level. Weight in a distant band can pull a mark far out, and the centre too.", "The U lowers the filled states of the shell that it acts on and raises the empty ones, so these figures depend on its size.", "The shares of the highest filled and the lowest empty state are means over any states that are degenerate with them. Those within 0.3 eV can differ, since a flatter band nearby can outweigh that state.", "The rest of the states lies in shells that aren't named, such as most elements' outer s, or in no orbital, as between the atoms. Most metals' empty p shells aren't projected on, so their neighbours' counts and shares take in part of that weight.", "The remaining notes are on the crystal's structure and ground state.", "In our tests on oxides, the gap in r²SCAN with a U missed measured ones by 0.5 eV on average, and was about as often too wide as too narrow.", "r²SCAN+U can choose the wrong magnetic order, or give one to a crystal that really has none."], "values": {"filled_shells": {"Cr 3d": {"electrons_per_atom": 4.0, "centre_eV": -2.24, "lower_mark_eV": -5.1, "upper_mark_eV": -0.1}, "V 3d": {"electrons_per_atom": 2.9, "centre_eV": -4.0, "lower_mark_eV": -5.4, "upper_mark_eV": -1.9}, "Mo 4d": {"electrons_per_atom": 3.4, "centre_eV": -4.59, "lower_mark_eV": -5.7, "upper_mark_eV": -2.9}, "O 2p": {"electrons_per_atom": 4.8, "centre_eV": -3.11, "lower_mark_eV": -5.2, "upper_mark_eV": -1.3}}, "shares_within_0.3_eV_of_the_valence_band_top_percent": {"Cr 3d": 53, "O 2p": 37, "V 3d": 5, "Mo 4d": 2, "the rest": 3}, "shares_within_0.3_eV_of_the_conduction_band_bottom_percent": {"V 3d": 50, "O 2p": 20, "Cr 3d": 16, "Mo 4d": 10, "the rest": 4}, "shares_of_the_highest_filled_state_percent": {"Cr 3d": 51, "O 2p": 41, "V 3d": 3, "Mo 4d": 1, "the rest": 4}, "shares_of_the_lowest_empty_state_percent": {"V 3d": 49, "Cr 3d": 19, "O 2p": 19, "Mo 4d": 8, "the rest": 4}}, "structure": {"cell": {"a": 5.522, "b": 6.608, "c": 7.867, "alpha": 83.85, "beta": 90.49, "gamma": 78.25}, "sites": [["Cr", "2i", 0.1732, 0.3124, 0.0951], ["V", "2i", 0.3112, 0.7604, 0.164], ["Mo", "2i", 0.2875, 0.7898, 0.6091], ["O", "2i", 0.0591, 0.6822, 0.7181], ["O", "2i", 0.108, 0.6234, 0.0745], ["O", "2i", 0.2062, 0.0123, 0.1119], ["O", "2i", 0.2092, 0.0539, 0.5972], ["O", "2i", 0.3366, 0.7034, 0.3926], ["O", "2i", 0.4105, 0.3093, 0.9149], ["O", "2i", 0.437, 0.2911, 0.2649]], "relaxed_in": "r²SCAN+U (U = 1 eV on Cr, 1 eV on V and 2.7 eV on Mo)", "starting_structure": "a measured one from the Crystallography Open Database"}, "ground_state": {"method": "r²SCAN+U", "program": "our DFT code", "energy_above_hull_meV_per_atom": 5, "magnetic_order": "antiferromagnetic"}, "run_times": {"this_property": ["Our DFT code, r²SCAN+U single point with density of states (40 atoms, 36 k-points, 378-point k-mesh for the density of states, spin-polarised): 2.4 min on 16 vCPUs (AMD EPYC)."]}}